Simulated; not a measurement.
{"formula": "K4U3O8(AsO4)2", "space_group": "P2_1/c", "property": "electric field gradients and quadrupole couplings", "method": {"name": "r²SCAN", "program": "dft", "known_error": "In our tests on 74 crystals, 83 quadrupole couplings of various elements lay typically 10% from the measured ones, and within 25% four times in five, though small ones can be far off."}, "notes": ["The gradients are for atoms at rest. Vzz is the tensor's principal value of largest size. A coupling is the size of eQVzz/h, for the isotope's tabulated quadrupole moment Q (Stone, IAEA, INDC(NDS)-0833, 2021). A site's number counts its element's sites in the structure's order. The gradients are calculated with harder PAW data than usual, which can change the gradients at elements other than U by about a tenth.", "Spin–orbit coupling is left out, which can move the gradients at and beside U. In our tests it moved some heavy elements' by next to nothing, and Bi's in Bi₂Se₃ by over half.", "The remaining notes are on the crystal's structure and ground state.", "Where empty 5f levels set the gap, that in r²SCAN can be far narrower than a hybrid functional's, and we haven't tested it against measurement.", "With spin–orbit coupling a gap in r²SCAN is usually too narrow, so it needn't be nearer the real one than the gap without."], "caution": "Some of these results are doubtful; see the notes after them.", "values": {"sites": {"K1": {"Vzz_1e21_V_per_m2": -2.09, "asymmetry": 0.66, "isotope": "39K", "quadrupole_coupling_size_MHz": 3.05, "highest_NQR_line_MHz": 1.63}, "K2": {"Vzz_1e21_V_per_m2": -1.05, "asymmetry": 0.5, "isotope": "39K", "quadrupole_coupling_size_MHz": 1.53, "highest_NQR_line_MHz": 0.798}, "U1": {"Vzz_1e21_V_per_m2": -73.7, "asymmetry": 0.89, "Vzz_axis": "along c"}, "U2": {"Vzz_1e21_V_per_m2": 81.0, "asymmetry": 0.17, "Vzz_axis": "towards a neighbouring O"}, "As": {"Vzz_1e21_V_per_m2": 7.98, "asymmetry": 0.97, "isotope": "75As", "quadrupole_coupling_size_MHz": 60.0, "highest_NQR_line_MHz": 34.4}, "O1": {"Vzz_1e21_V_per_m2": -2.87, "asymmetry": 0.89, "isotope": "17O", "quadrupole_coupling_size_MHz": 1.78, "highest_NQR_line_MHz": 0.479}, "O2": {"Vzz_1e21_V_per_m2": 12.2, "asymmetry": 0.19, "isotope": "17O", "quadrupole_coupling_size_MHz": 7.54, "highest_NQR_line_MHz": 2.24}, "O3": {"Vzz_1e21_V_per_m2": 11.1, "asymmetry": 0.29, "isotope": "17O", "quadrupole_coupling_size_MHz": 6.84, "highest_NQR_line_MHz": 2.02}, "O4": {"Vzz_1e21_V_per_m2": 11.1, "asymmetry": 0.34, "isotope": "17O", "quadrupole_coupling_size_MHz": 6.87, "highest_NQR_line_MHz": 2.02}, "O5": {"Vzz_1e21_V_per_m2": 1.77, "asymmetry": 0.69, "isotope": "17O", "quadrupole_coupling_size_MHz": 1.1, "highest_NQR_line_MHz": 0.305}, "O6": {"Vzz_1e21_V_per_m2": -1.43, "asymmetry": 0.86, "isotope": "17O", "quadrupole_coupling_size_MHz": 0.885, "highest_NQR_line_MHz": 0.24}, "O7": {"Vzz_1e21_V_per_m2": 1.5, "asymmetry": 0.41, "isotope": "17O", "quadrupole_coupling_size_MHz": 0.926, "highest_NQR_line_MHz": 0.269}, "O8": {"Vzz_1e21_V_per_m2": 13.5, "asymmetry": 0.12, "isotope": "17O", "quadrupole_coupling_size_MHz": 8.33, "highest_NQR_line_MHz": 2.49}}}, "structure": {"cell": {"a": 6.822, "b": 17.425, "c": 7.128, "beta": 99.15}, "sites": [["K", "4e", 0.3301, 0.1979, 0.2257], ["K", "4e", 0.4629, 0.0516, 0.7428], ["U", "2a", 0, 0, 0], ["U", "4e", 0.0714, 0.603, 0.0172], ["As", "4e", 0.2023, 0.6811, 0.5304], ["O", "4e", 0.0214, 0.003, 0.6864], ["O", "4e", 0.0819, 0.7351, 0.0284], ["O", "4e", 0.0823, 0.6272, 0.3459], ["O", "4e", 0.1404, 0.6209, 0.7009], ["O", "4e", 0.1936, 0.126, 0.5189], ["O", "4e", 0.2548, 0.0348, 0.0444], ["O", "4e", 0.3396, 0.5856, 0.0675], ["O", "4e", 0.4458, 0.6891, 0.5445]], "relaxed_in": "r²SCAN", "starting_structure": "a measured one from the Crystallography Open Database"}, "ground_state": {"method": "r²SCAN", "program": "dft", "energy_above_hull_meV_per_atom": 0, "magnetic_order": "none"}, "notes_on_the_results": {"notes": ["Where the asymmetry is near 1, Vzz's sign and axis say little.", "The remaining notes are on the crystal's structure and ground state.", "The ground state's band edges weren't searched for again with spin–orbit coupling, so its gap with that may be too wide."]}, "run_times": {"this_property": ["r²SCAN single point with electric field gradients (50 atoms, 56 k-points, 800 eV cutoff): 2.7 min on 16 vCPUs (AMD EPYC)."]}}